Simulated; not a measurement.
{"material": "K(110) on LaGaO₃(120) (orthorhombic perovskite structure)", "family": "metal films on ceramics with which they would react", "design": {"metal": "K(110)", "substrate": "LaGaO3(120)"}, "interface": "K(110) on LaGaO₃(120) (orthorhombic perovskite structure)", "metal_structure": "bcc", "model": "A clean film on a clean face, at 0 K. It is strained to a common cell with at least six of its atoms to a layer, and never to a smaller one or a multiple of that, even where the two lattices match, so it usually meets the face at many different sites. The work of adhesion is the work to part them, or twice the metal's surface energy if that is less. The contact angle follows from it by the Young–Dupré equation.", "method": "r²SCAN+rVV10 with PAW at 450 eV, in the DFT code. The learned potential PET-MAD searched for the face's reconstruction and the film's placing, and DFT relaxed the lowest that it found, with the ceramic's lower half held and the film's outer layers rigid. There is no dipole correction. Each material's crystal and surface energy, and an insulator's band edges, were calculated once beforehand, and aren't among this design's timed runs.", "check_against_measurements": {"summary": "This method failed its check. On 45 pairs that would react, changes in the work of adhesion were 1.3 J/m² from those of liquid drops, mostly read at second hand, where 0.45 was allowed and predicting none gives 0.94. Under half of the large changes had the right sign. The drops' works were divided by 0.78, for temperature. A real drop lies on the products of its reaction, while this film lies on the unreacted crystal. The angle was not scored, and the height and any barrier are unchecked.", "properties": {}}, "known_limit": "The work to part is the strained film's, while the metal's surface energy is the unstrained one. The contact angle, the cap on the work of adhesion and any interface energy therefore mix the two, and may be biased where the strain changes the film's area by over 5%, as it does in this cell. The size of that bias wasn't calculated.", "caution": "Some of these results are doubtful; see the notes after them.", "work_of_adhesion_J_per_m2": 0.26, "work_to_part_J_per_m2": 0.8, "work_to_part_before_sides_relax_J_per_m2": 1.74, "work_to_part_by_PET_MAD_J_per_m2": 0.63, "given_back_as_sides_relax_J_per_m2": {"film": 0.1, "ceramic": 0.84}, "contact_angle_degrees": 0, "metal_surface_energy_J_per_m2": 0.13, "ceramic_surface_energy_mean_of_both_faces_J_per_m2": 1.56, "first_layer_above_highest_ceramic_atom_angstrom": 1.53, "first_layer_to_nearest_ceramic_atom": {"K–O": {"least_angstrom": 2.52, "mean_angstrom": 2.64, "film_atoms": 8, "film_atoms_near_the_least": 8, "near_means_within_angstrom": 0.35}, "K–La": {"least_angstrom": 3.56, "mean_angstrom": 4.09, "film_atoms": 8, "film_atoms_near_the_least": 4, "near_means_within_angstrom": 0.35}, "K–Ga": {"least_angstrom": 3.12, "mean_angstrom": 3.48, "film_atoms": 8, "film_atoms_near_the_least": 6, "near_means_within_angstrom": 0.35}}, "in_the_top_angstrom_of_a_cell_of_the_bare_face": "2 O and 1 La", "area_angstrom2": 147.9, "film_principal_strains": [-0.0113, -0.0591], "angle_as_laid_between_film_shortest_in_plane_bond_and_face_shortest_repeat_degrees": 22.1, "k_mesh": [3, 2, 1], "electron_barrier_with_HSE06_edges_eV": 1.71, "ceramic_HSE06_gap_on_its_mesh_eV": 5.53, "barrier_range_over_the_middle_atoms_eV": 0.74, "barrier_definition": "The bulk's HSE06 conduction edge, lined up on the electrostatic potential at the slab's middle atoms, less the slab's r²SCAN+rVV10 Fermi level. The range is the span of those atoms' line-ups. That span is between single sites of a thin, relaxed slab, and isn't the mean's error. In 173 test designs the innermost atoms alone moved the mean by at most about 0.25 eV.", "bulk_HSE06_and_r2SCAN_edges_seconds_on_16_CPUs": 175, "crystals": ["LaGaO₃ is indexed in Pnma, with a = 5.481 Å, b = 7.755 Å, c = 5.508 Å, as DFT relaxed it. It started from the Crystallography Open Database's entry 1526869, which PET-MAD relaxed first."], "structure_relaxed_by_PET_MAD": {"cell_angstrom": [[0.0, 11.015, 0.0], [-13.428, 0.0, 0.0], [0.0, 0.0, 34.254]], "elements": ["O", "O", "O", "O", "La", "La", "O", "O", "Ga", "Ga", "Ga", "Ga", "O", "O", "La", "La", "O", "O", "O", "O", "O", "O", "O", "O", "La", "La", "O", "O", "Ga", "Ga", "Ga", "Ga", "O", "O", "La", "La", "O", "O", "O", "O", "O", "O", "O", "O", "La", "La", "O", "O", "Ga", "Ga", "Ga", "Ga", "O", "O", "La", "La", "O", "O", "O", "O", "O", "O", "O", "O", "La", "La", "O", "O", "Ga", "Ga", "Ga", "Ga", "O", "O", "La", "La", "O", "O", "O", "O", "O", "O", "O", "O", "La", "La", "O", "O", "Ga", "Ga", "Ga", "Ga", "O", "O", "La", "La", "O", "O", "O", "O", "O", "O", "O", "O", "La", "La", "O", "O", "Ga", "Ga", "Ga", "Ga", "O", "O", "La", "La", "O", "O", "O", "O", "K", "K", "K", "K", "K", "K", "K", "K", "K", "K", "K", "K", "K", "K", "K", "K", "K", "K", "K", "K", "K", "K", "K", "K", "K", "K", "K", "K", "K", "K", "K", "K"], "positions_angstrom": [[-12.5, 0.548, 5.5], [-12.5, 6.055, 5.5], [-5.732, 4.667, 5.714], [-5.732, 10.174, 5.714], [-1.047, 10.952, 6.384], [-1.047, 5.444, 6.384], [-7.574, 2.326, 6.558], [-7.574, 7.833, 6.558], [-11.152, 11.013, 6.522], [-11.152, 5.506, 6.522], [-4.421, 0.019, 6.577], [-4.421, 5.527, 6.577], [-0.87, 3.146, 6.55], [-0.87, 8.654, 6.55], [-7.69, 5.549, 6.486], [-7.69, 0.042, 6.486], [-3.196, 1.364, 6.61], [-3.196, 6.872, 6.61], [-9.814, 4.277, 6.776], [-9.814, 9.785, 6.776], [-10.318, 1.453, 7.332], [-10.318, 6.96, 7.332], [-3.433, 4.195, 7.437], [-3.433, 9.703, 7.437], [-12.398, 2.671, 7.899], [-12.398, 8.179, 7.899], [-5.589, 0.497, 8.012], [-5.589, 6.005, 8.012], [-2.248, 2.703, 7.809], [-2.248, 8.21, 7.809], [-8.956, 2.759, 7.796], [-8.956, 8.266, 7.796], [-12.283, 5.054, 8.016], [-12.283, 10.562, 8.016], [-5.59, 2.873, 7.903], [-5.59, 8.38, 7.903], [-1.051, 1.226, 8.467], [-1.051, 6.733, 8.467], [-7.623, 4.105, 8.588], [-7.623, 9.612, 8.588], [-8.114, 1.268, 8.983], [-8.114, 6.775, 8.983], [-1.228, 4.042, 9.093], [-1.228, 9.549, 9.093], [-10.095, 0.018, 9.54], [-10.095, 5.526, 9.54], [-3.394, 2.343, 9.405], [-3.394, 7.851, 9.405], [-6.724, 0.02, 9.611], [-6.724, 5.527, 9.611], [-0.018, 10.997, 9.59], [-0.018, 5.489, 9.59], [-10.064, 3.145, 9.445], [-10.064, 8.652, 9.445], [-3.258, 5.47, 9.649], [-3.258, 10.977, 9.649], [-12.252, 1.498, 10.022], [-12.252, 7.005, 10.022], [-5.337, 4.251, 10.165], [-5.337, 9.759, 10.165], [-5.836, 1.471, 10.596], [-5.847, 6.989, 10.593], [-12.404, 4.215, 10.664], [-12.404, 9.719, 10.654], [-7.944, 2.699, 10.986], [-7.959, 8.223, 10.982], [-1.075, 0.374, 11.29], [-1.072, 5.867, 11.278], [-11.177, 2.752, 11.029], [-11.178, 8.256, 11.023], [-4.454, 2.76, 11.024], [-4.449, 8.271, 11.02], [-7.774, 5.1, 11.292], [-7.753, 10.636, 11.315], [-1.107, 2.787, 11.075], [-1.117, 8.285, 11.084], [-9.955, 1.352, 11.694], [-9.97, 6.847, 11.672], [-3.127, 4.036, 11.76], [-3.127, 9.548, 11.758], [-3.523, 1.364, 12.094], [-3.518, 6.871, 12.058], [-10.169, 4.033, 12.153], [-10.14, 9.544, 12.123], [-5.585, 0.049, 12.618], [-5.599, 5.582, 12.588], [-12.338, 2.343, 12.711], [-12.309, 7.88, 12.725], [-2.25, 0.035, 12.91], [-2.217, 5.548, 12.908], [-8.914, 10.939, 12.92], [-8.958, 5.433, 12.879], [-5.584, 3.161, 12.725], [-5.565, 8.655, 12.75], [-12.275, 5.445, 12.698], [-12.264, 10.941, 12.672], [-7.674, 1.399, 13.42], [-7.729, 6.887, 13.34], [-0.915, 4.162, 13.443], [-0.917, 9.724, 13.463], [-1.412, 1.454, 14.081], [-1.355, 7.007, 13.94], [-8.097, 4.12, 14.111], [-8.045, 9.569, 14.063], [-3.497, 2.894, 14.099], [-3.503, 8.308, 14.12], [-10.347, 0.278, 14.19], [-10.358, 5.831, 14.196], [-6.772, 2.849, 14.19], [-6.775, 8.25, 14.175], [-0.059, 2.693, 14.218], [-0.041, 8.267, 14.21], [-3.64, 5.217, 14.176], [-3.642, 10.651, 14.213], [-10.185, 2.609, 14.128], [-10.168, 8.154, 14.109], [-5.468, 2.78, 15.449], [-5.498, 7.685, 15.341], [-12.147, 2.901, 15.406], [-12.152, 8.685, 15.386], [-1.926, 22.081, 16.4], [-4.744, 16.365, 16.617], [-6.339, 12.716, 17.617], [-6.249, 19.764, 17.639], [-8.813, 16.392, 16.489], [-10.859, 10.731, 16.784], [-12.849, 18.392, 17.567], [0.69, 14.245, 17.859], [-0.063, 10.597, 21.002], [-2.534, 17.869, 20.768], [-3.086, 13.602, 20.59], [-5.42, 21.034, 21.591], [-6.804, 16.099, 21.013], [-9.204, 12.393, 21.047], [-9.744, 19.098, 20.738], [-12.168, 15.603, 21.679], [-2.737, 21.104, 25.005], [-4.416, 16.973, 25.005], [-6.094, 12.842, 25.005], [-7.773, 19.727, 25.005], [-9.452, 15.596, 25.005], [-11.13, 11.465, 25.005], [-12.808, 18.35, 25.005], [-1.059, 14.219, 25.005], [-0.22, 10.777, 28.754], [-1.898, 17.661, 28.754], [-3.577, 13.531, 28.754], [-5.255, 20.415, 28.754], [-6.934, 16.285, 28.754], [-8.612, 12.154, 28.754], [-10.291, 19.038, 28.754], [-11.969, 14.908, 28.754]]}, "structure_relaxed_by_DFT": {"cell_angstrom": [[0.0, 11.015, 0.0], [-13.428, 0.0, 0.0], [0.0, 0.0, 34.254]], "elements": ["O", "O", "O", "O", "La", "La", "O", "O", "Ga", "Ga", "Ga", "Ga", "O", "O", "La", "La", "O", "O", "O", "O", "O", "O", "O", "O", "La", "La", "O", "O", "Ga", "Ga", "Ga", "Ga", "O", "O", "La", "La", "O", "O", "O", "O", "O", "O", "O", "O", "La", "La", "O", "O", "Ga", "Ga", "Ga", "Ga", "O", "O", "La", "La", "O", "O", "O", "O", "O", "O", "O", "O", "La", "La", "O", "O", "Ga", "Ga", "Ga", "Ga", "O", "O", "La", "La", "O", "O", "O", "O", "O", "O", "O", "O", "La", "La", "O", "O", "Ga", "Ga", "Ga", "Ga", "O", "O", "La", "La", "O", "O", "O", "O", "O", "O", "O", "O", "La", "La", "O", "O", "Ga", "Ga", "Ga", "Ga", "O", "O", "La", "La", "O", "O", "O", "O", "K", "K", "K", "K", "K", "K", "K", "K", "K", "K", "K", "K", "K", "K", "K", "K", "K", "K", "K", "K", "K", "K", "K", "K", "K", "K", "K", "K", "K", "K", "K", "K"], "positions_angstrom": [[-12.5, 0.548, 5.5], [-12.5, 6.055, 5.5], [-5.732, 4.667, 5.714], [-5.732, 10.174, 5.714], [-1.047, 10.952, 6.384], [-1.047, 5.444, 6.384], [-7.574, 2.326, 6.558], [-7.574, 7.833, 6.558], [-11.152, 11.013, 6.522], [-11.152, 5.506, 6.522], [-4.421, 0.019, 6.577], [-4.421, 5.527, 6.577], [-0.87, 3.146, 6.55], [-0.87, 8.654, 6.55], [-7.69, 5.549, 6.486], [-7.69, 0.042, 6.486], [-3.196, 1.364, 6.61], [-3.196, 6.872, 6.61], [-9.814, 4.277, 6.776], [-9.814, 9.785, 6.776], [-10.318, 1.453, 7.332], [-10.318, 6.96, 7.332], [-3.433, 4.195, 7.437], [-3.433, 9.703, 7.437], [-12.398, 2.671, 7.899], [-12.398, 8.179, 7.899], [-5.589, 0.497, 8.012], [-5.589, 6.005, 8.012], [-2.248, 2.703, 7.809], [-2.248, 8.21, 7.809], [-8.956, 2.759, 7.796], [-8.956, 8.266, 7.796], [-12.283, 5.054, 8.016], [-12.283, 10.562, 8.016], [-5.59, 2.873, 7.903], [-5.59, 8.38, 7.903], [-1.051, 1.226, 8.467], [-1.051, 6.733, 8.467], [-7.623, 4.105, 8.588], [-7.623, 9.612, 8.588], [-8.114, 1.268, 8.983], [-8.114, 6.775, 8.983], [-1.228, 4.042, 9.093], [-1.228, 9.549, 9.093], [-10.095, 0.018, 9.54], [-10.095, 5.526, 9.54], [-3.394, 2.343, 9.405], [-3.394, 7.851, 9.405], [-6.724, 0.02, 9.611], [-6.724, 5.527, 9.611], [-0.018, 10.997, 9.59], [-0.018, 5.489, 9.59], [-10.064, 3.145, 9.445], [-10.064, 8.652, 9.445], [-3.258, 5.47, 9.649], [-3.258, 10.977, 9.649], [-12.252, 1.498, 10.022], [-12.252, 7.005, 10.022], [-5.337, 4.251, 10.165], [-5.337, 9.759, 10.165], [-5.855, 1.487, 10.577], [-5.865, 6.982, 10.534], [-12.393, 4.232, 10.679], [-12.373, 9.77, 10.62], [-7.909, 2.717, 11.008], [-7.898, 8.248, 11.159], [-1.117, 0.411, 11.232], [-1.108, 5.832, 11.163], [-11.198, 2.756, 11.054], [-11.153, 8.262, 11.019], [-4.493, 2.756, 11.052], [-4.432, 8.255, 11.016], [-7.791, 5.085, 11.272], [-7.808, 10.678, 11.179], [-1.071, 2.776, 11.095], [-1.055, 8.273, 11.256], [-9.937, 1.372, 11.65], [-9.941, 6.809, 11.588], [-3.079, 3.974, 11.738], [-3.08, 9.55, 11.682], [-3.604, 1.326, 12.104], [-3.524, 6.773, 11.962], [-10.18, 4.028, 12.176], [-10.103, 9.57, 12.071], [-5.698, -0.184, 12.691], [-5.699, 5.779, 12.711], [-12.355, 2.229, 12.684], [-12.226, 7.984, 12.598], [-2.332, -0.009, 12.877], [-2.222, 5.537, 12.848], [-8.913, 10.952, 12.837], [-9.041, 5.489, 12.858], [-5.631, 3.305, 12.688], [-5.472, 8.532, 12.615], [-12.379, 5.666, 12.721], [-12.323, 10.77, 12.772], [-7.725, 1.466, 13.355], [-7.792, 6.886, 13.301], [-0.867, 4.158, 13.426], [-0.96, 9.757, 13.386], [-1.491, 1.46, 14.055], [-1.24, 7.019, 13.561], [-8.153, 4.148, 14.153], [-7.787, 9.626, 13.653], [-3.529, 2.898, 14.034], [-3.581, 8.171, 14.105], [-10.294, 0.261, 14.165], [-10.467, 5.929, 14.178], [-6.8, 2.897, 14.108], [-7.313, 8.029, 14.87], [-0.068, 2.639, 14.145], [-0.608, 8.546, 14.903], [-3.595, 5.206, 14.166], [-3.741, 10.557, 14.185], [-10.186, 2.576, 14.062], [-10.276, 8.302, 14.142], [-5.516, 2.691, 15.374], [-5.503, 7.381, 15.132], [-12.203, 2.676, 15.411], [-12.175, 9.054, 15.18], [-2.257, 22.13, 16.333], [-4.822, 16.133, 16.497], [-6.561, 12.173, 17.081], [-5.919, 19.277, 17.687], [-8.994, 16.413, 16.38], [-11.416, 11.283, 16.563], [-12.637, 19.025, 17.645], [0.153, 14.914, 17.361], [0.026, 11.155, 21.041], [-2.16, 18.175, 20.791], [-3.216, 13.886, 20.451], [-5.207, 21.212, 21.332], [-6.678, 16.414, 21.102], [-8.923, 12.752, 20.656], [-9.713, 19.501, 20.861], [-11.883, 15.707, 21.233], [-2.544, 21.452, 24.807], [-4.223, 17.321, 24.807], [-5.901, 13.19, 24.807], [-7.58, 20.075, 24.807], [-9.258, 15.944, 24.807], [-10.937, 11.814, 24.807], [-12.615, 18.698, 24.807], [-0.866, 14.567, 24.807], [-0.027, 11.125, 28.556], [-1.705, 18.01, 28.556], [-3.384, 13.879, 28.556], [-5.062, 20.763, 28.556], [-6.741, 16.633, 28.556], [-8.419, 12.502, 28.556], [-10.098, 19.386, 28.556], [-11.776, 15.256, 28.556]]}, "work_of_adhesion_is_capped": "The calculated work to part is larger than the metal's own work of cohesion, so the work of adhesion is the latter. The work to part is the interface's, and a margin of under about 0.1 J/m² doesn't settle which would break first.", "notes_on_the_results": {"warnings": ["The first layer's atoms have moved sideways against one another by 1.0 Å in rms, so that layer has turned or rearranged under the rest of the film, and the results are for that structure. In PET-MAD this placing takes 0.63 J/m² to part, against a median of 0.62 for all 16.", "The ceramic's top, from which the height is taken, is at its highest O, and 0.29 Å above the bare face's. Of the atoms in its outer 1 Å, 4 of 9 O have risen by 0.10 to 0.44 Å, 2 of 3 Ga have risen by 0.77 to 0.79 Å and 3 of 4 La have sunk by 0.13 to 0.21 Å. The rest have kept their heights within 0.1 Å.", "By PET-MAD's energies of known phases, these two would react, by 0.17 eV an atom. This is their contact before any new phase has grown."]}, "run_times": ["search of a film's placings with PET-MAD (152 atoms): 115 s on 16 vCPUs (Intel Xeon).", "r²SCAN+rVV10 relaxation of a slab, 6 runs (32 to 152 atoms): 23 to 5,314 s each on 16 vCPUs (AMD EPYC).", "r²SCAN+rVV10 levels of a slab (152 atoms): 302 s on 16 vCPUs (Intel Xeon)."]}